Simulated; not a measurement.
{"formula": "CaMg2In5", "space_group": "I4/mmm", "property": "optical response and colour of a metal", "method": {"name": "r²SCAN", "program": "dft", "known_error": "In our tests on 21 metals, its reflectance near 633 nm missed the measured one by 4 percentage points in the median, but by 19 to 28 in copper, TiN and AuAl₂, and in an earlier test by 38 in VN."}, "notes": ["The spectrum is that of independent particles, without local fields or spin–orbit coupling. The free electrons' damping isn't calculated, but taken as 0.1 eV. The transitions between bands are smeared by 0.1 eV, and their lifetimes, which would smooth peaks and dips, are left out.", "A reflectance is a flat surface's at normal incidence, and the colour is that of its mirror reflection in daylight. They and ε are means over polarisations. The film is free-standing and has that mean ε, and the sunlight is AM1.5G. The sphere is far smaller than the wavelength, and a value for a range is a mean over photon energy.", "The lowest plasmon is taken as the first energy at which ε₁ rises through zero with an ε₂ under 2, or under 5 if that zero is sharp. The strongest peak of energy loss can lie far higher. Over 8 eV ε₁ often grazes zero, so the plasmon can be many eV wide, and another zero could have counted. Its energy hasn't been tested against measurement."], "structure": {"cell": {"a": 4.632, "c": 18.152}, "sites": [["Ca", "2a", 0, 0, 0], ["Mg", "4e", 0, 0, 0.2471], ["In", "2b", 0, 0, 0.5], ["In", "8g", 0, 0.5, 0.1329]], "relaxed_in": "r²SCAN", "starting_structure": "a calculated one from the Alexandria database"}, "values": {"unscreened_plasma_energy_of_free_electrons_eV": 6.99, "least_unscreened_plasma_energy_over_polarisations_eV": 6.2, "polarisation_of_plasmon_and_onset": "across c", "lowest_plasmon_eV": 11.48, "interband_onset_eV": null, "reflectance_percent": {"450 nm": 81, "550 nm": 81, "633 nm": 82, "650 nm": 81}, "permittivity_at_633_nm": {"ε1": -29, "ε2": 20}, "interband_ε2": {"0.5 eV": 129, "0.75 eV": 75, "1 eV": 52, "1.25 eV": 45, "1.5 eV": 30, "2 eV": 18, "3 eV": 6.4, "5 eV": 2.4}, "plasmonic_quality_−ε1/ε2_at_633_nm": 1.4, "colour_CIELAB": {"L*": 92, "a*": 1, "b*": 0, "C*": 1}, "sunlight_absorbed_by_an_opaque_piece_percent": 17, "daylight_through_a_10_nm_film_percent": 18, "width_of_hyperbolic_range_eV": 0.0, "absorption_of_a_small_sphere_in_water_um2_per_um3": {"400 to 700 nm": 8.2, "700 to 1350 nm": 1.8}, "mean_interband_ε2_from_800_to_2500_nm": 62}, "ground_state": {"method": "r²SCAN", "program": "dft", "energy_above_hull_meV_per_atom": 26, "magnetic_order": "none"}, "notes_on_the_results": {"notes": ["The free electrons' plasma energy is 6.99 eV (7.3 across c and 6.2 along c). The plasmon is given for light polarised across c, where the crystal conducts best. With the transitions between bands, the lowest plasmon lies at 11.48 eV, where that polarisation's ε₁ rises through zero and ε₂, with the free electrons' part, is 0.12.", "For light polarised across c, the ε₂ of the transitions between bands is already over 1 at 0.3 eV, the lowest energy that is looked at, so no onset is given. A clear window, in which it stays under 1 just above the plasmon, is looked for only where the plasmon lies under 5 eV.", "The absorption of a small sphere of it in water has no strong, clear peak between 0.5 and 5 eV, but rises to 163 μm² per μm³ by 5 eV. The sphere's plasmon needs ε₁ near −3.5 and a small ε₂."]}, "run_times": {"this_property": ["r²SCAN single point with independent-particle optics (8 atoms, 400 k-points, 200-point k-mesh for the optics, 110 bands, k·p interpolation between the k-points): 63 s on 4 vCPUs (AMD EPYC)."]}}